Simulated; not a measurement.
{"material": "amorphous B₇₆N₂₄ at 2.393 g/cm³", "nominal_atomic_percent": {"B": 76.0, "N": 24.0}, "how_its_cells_were_made": "Learned potentials (NEPs) cooled 6 melts of about 100 atoms (starting temperature 3200 to 3600 K) at 7 to 29 K/ps, at the stated density. Of several coolings of each, the amorphous one of lowest energy was annealed by the learned potential PET-MAD. The amorphous ones were 5 from NEP89. VASP, in r²SCAN+rVV10 without spin, then relaxed each glass's atoms at 0 K. Springs hindered gas molecules from forming while it was hot. The density is an input. So fast a quench leaves far more dangling bonds than a real film has, and the composition may really crystallise or unmix.", "remarks": ["Some of these results are doubtful; see the notes after them."], "cells": 4, "density": {"method": "It's an input.", "g_per_cm3": 2.39}, "pressure": {"method": "The static pressure at that density, in r²SCAN+rVV10 by our DFT code.", "known_error": "It was within 1.5 GPa of VASP's in 19 films. It depends on the quench, and isn't a prediction of a deposited film's stress.", "gpa": -4.4}, "thermal_conductivity": {"method": "Calculated by the harmonic theory of Allen and Feldman, in r²SCAN+rVV10 without spin, by our plane-wave PAW DFT code. That relaxed each cell's atoms again at its volume, to 0.003 eV/Å, and found its force constants by perturbation theory, at 500 eV and the k-point (¼, ¼, ¼). They were interpolated to 4×4×4 wavevectors, with the long-ranged forces of the Born charges. Those forces are left out in cells 1, 2 and 4, and the levels there are smeared by 0.05 eV. A mode's diffusivity sums its couplings to the others by the heat flux, and we gave that sum's delta function a Gaussian's standard deviation of 2.1 to 2.2 meV, which is four spacings of the lower half of the modes. The modes have Bose–Einstein statistics, and the structure is frozen at every temperature. Anharmonicity, the long free paths of sound waves, any electrons' heat and a film's interfaces are left out.", "known_error": "It failed its check, and can read far too low. For 17 films of silicon nitride, silicon and carbon at room temperature, it gave a median 0.7 of the measured value, and 0.4 to 1.0 for eight in ten. It told them apart no better than one constant does. Hydrogenated silicon came out at a third of the measured value, and a bulk diamond-like carbon at under a tenth. Three carbon films read 0.8 to 1.5 at room temperature, and 0.4 to 0.9 at 100 K.", "numerical_tests": "In tests on ten networks' cells, more k-points moved the value at 300 K by 1% or less, and the Born charges' forces by up to 3%. Twice the atoms raised silicon's by 11%. VASP's force constants, with our own sum, agreed within about 1% in one cell.", "cautions": ["Some of these results are doubtful; see the notes after them."], "at_300_k_w_per_m_k": 1.71, "its_standard_error_over_the_cells": 0.05, "by_cell_at_300_k_w_per_m_k": {"1": 1.86, "2": 1.68, "3": 1.7, "4": 1.62}, "thermal_diffusivity_at_300_k_mm2_per_s": 0.702, "by_temperature_w_per_m_k": {"100 K": 0.477, "150 K": 0.852, "200 K": 1.2, "250 K": 1.49, "300 K": 1.71, "400 K": 2.03, "500 K": 2.23, "600 K": 2.36}, "notes_on_the_results": {"cautions": ["In cells 1, 2 and 3, halving or doubling the Gaussian changes the value at 300 K by 10 to 11%.", "In every cell, halving or doubling the Gaussian changes the value at 100 K by 21 to 31%.", "Cell 1: Its response to a field was very uneven, or off by over 10% by the program's estimate, so it was run again without the field."]}}, "minimum_thermal_conductivity": {"method": "Cahill and Pohl's formula, for comparison, with the speeds of sound from Voigt's averages of VASP's r²SCAN+rVV10 elastic constants. For those a learned potential proposed how the ions follow a strain.", "known_error": "For 17 films, the value at 300 K was a median 0.75 of the measured one, and 0.55 to 1.5 for eight in ten. It told them apart no better than one constant does.", "longitudinal_and_transverse_speeds_km_per_s": [12.1, 7.4], "at_300_k_w_per_m_k": 1.9, "at_high_temperature_w_per_m_k": 3.7}, "thermodynamics": {"method": "Our harmonic sums over the same r²SCAN+rVV10 modes of our DFT code, at constant volume.", "known_error": "They weren't checked against measurements. They leave out anharmonicity, expansion, the glass transition and the configurational entropy.", "heat_capacity_j_per_g_k": {"100 K": 0.159, "150 K": 0.369, "200 K": 0.602, "250 K": 0.824, "300 K": 1.02, "400 K": 1.33, "500 K": 1.54, "600 K": 1.69}, "vibrational_entropy_at_300_k_j_per_k_and_mole_of_atoms": 7.26, "zero_point_energy_mev_per_atom": 129.0}, "vibrations": {"method": "Our sums over the same harmonic r²SCAN+rVV10 modes and Allen–Feldman diffusivities of our DFT code, with the cells pooled. A participation ratio is 1 where all atoms share a mode's energy equally.", "known_error": "They weren't checked against measurements. In four cells of various glasses, VASP's wavenumbers agreed within about 5 cm⁻¹ (root mean square). So small a cell describes the lowest band poorly, and overstates a localised mode's participation ratio.", "columns": ["per cent of the modes", "their mean diffusivity in mm²/s", "per cent of the conductivity at 300 K", "their mean participation ratio at Γ", "per cent of the infrared intensity at Γ, by the Born charges of cell 3"], "by_wavenumber_per_cm": {"0 to 100": [0.3, 6.853, 5.5, null, 0.0], "100 to 200": [3.0, 1.624, 13.8, 0.36, 0.9], "200 to 300": [6.6, 0.972, 17.2, 0.44, 2.4], "300 to 400": [9.4, 0.753, 17.0, 0.46, 3.0], "400 to 500": [11.4, 0.654, 15.4, 0.48, 3.7], "500 to 600": [12.6, 0.575, 12.6, 0.5, 3.3], "600 to 700": [12.1, 0.508, 8.7, 0.48, 6.2], "700 to 800": [9.8, 0.435, 4.9, 0.44, 6.1], "800 to 900": [8.3, 0.356, 2.6, 0.35, 9.0], "900 to 1000": [7.7, 0.268, 1.4, 0.29, 14.2], "1000 to 1100": [6.2, 0.159, 0.5, 0.23, 13.1], "1100 to 1200": [5.9, 0.139, 0.3, 0.18, 15.8], "1200 to 1300": [3.5, 0.109, 0.1, 0.14, 13.9], "1300 to 1400": [2.7, 0.048, 0.0, 0.08, 6.8], "1400 to 1500": [0.5, 0.029, 0.0, 0.06, 1.6], "1500 to 1600": [0.1, 0.0, 0.0, 0.02, 0.0]}}, "notes_on_the_results": {"remarks": ["1 of the 6 melts ended with crystallites or stacked layers, and is left out.", "One melt gave no relaxation. The relaxation stalled."]}, "run_times": ["r²SCAN+rVV10 relaxation, perturbation theory with a field and Allen–Feldman sums in our DFT code, 2 runs (100 atoms): 314 to 362 s each on 16 vCPUs (AMD EPYC).", "r²SCAN+rVV10 relaxation, perturbation theory and Allen–Feldman sums in our DFT code, 3 runs (100 atoms): 283 to 310 s each on 16 vCPUs (AMD EPYC)."]}